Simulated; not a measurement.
{"title": "Selective deposition: binding and first reactions of Ru(EtCp)₂ [bis(ethylcyclopentadienyl)ruthenium] on amorphous WO₃ with 4.1 OH per nm² (a model of tungsten's native oxide)", "notation": "A star marks what is bound to the surface. EtCp is ethylcyclopentadienyl.", "series": [{"series": "Selective deposition: Ru(EtCp)₂ [bis(ethylcyclopentadienyl)ruthenium] on each surface", "what_changes": "the surface"}, {"series": "Selective deposition: each precursor on amorphous WO₃ with 4.1 OH per nm² (a model of tungsten's native oxide)", "what_changes": "the precursor"}], "method": {"slab": "The slab is a free film of fixed area, which a learned potential quenched from the melt, gave three split water molecules on top, and annealed. r²SCAN+rVV10 then relaxed it, and found no lower form in three anneals of 2 ps from 700 K. Its lower part is held, and its back is bare. For this record DFT relaxed all but the 41 held atoms of the slab's 105 (W₂₄H₆O₇₅), in a periodic cell of 13.00 by 13.00 Å at 120° (1.46 nm²) that is 32.5 Å high.", "dft": "Plane-wave PAW DFT, with a cutoff of 540 eV (around which the plane waves fade out), the Γ point alone, Gaussian smearing of 0.01 eV and a dipole correction. Each gas is one molecule in a box, at the same cutoff. Structures were converged on r²SCAN+rVV10's own forces, to 0.03 eV/Å unless a doubt says otherwise, by our optimiser, in which a learned potential only chooses the next point. Each energy is then a single point with a search for lower electronic states, magnetic ones included. The values in HSE06-D3(BJ), optB88-vdW and rev-vdW-DF2 are such single points on r²SCAN+rVV10's structures, and not those methods' own minima or saddles. The values on a finer k-mesh are single points on the same structures. ωB97M-V was run only where r²SCAN+rVV10 gives the slab a gap of over 1.2 eV in all the states concerned.", "search_for_poses": "Poses of the whole molecule were proposed by the learned potential PET-MAD-S 1.6.0 and another learned potential, from 240 starts and by brief heating. DFT relaxed 6 of the lowest. The bound state is the lowest that stayed whole, of those and of the reactions' own starts, and a lower one may exist.", "search_for_reactions": "The sorts of reaction were chosen by rule, from the molecule's groups and the face's sites. Each was searched with the potential PET-MAD (PET-MAD-S 1.6, learned from r²SCAN without spin), with D3(BJ) added, from many docked starts at a few sites of each kind and from the lowest poses, by climbing from half-made bonds and by driving them. A second search with a learned potential proposed further paths. DFT followed the likeliest paths of the likeliest sorts, going by their tops and by how firmly their products are held. A product is its own path's, where one was joined, and a lower one may lie at another site. A saddle has a negative curvature in DFT, and was followed down on both sides. No barrier was searched for between the gas, the bound state and a path's own start. A lower path, or another reaction altogether, may exist.", "warnings": "The optimiser's points go through the program's interface for dynamics, which can warn of a trajectory's energy whenever the search jumps to an unrelated structure. A real change of electronic state at a given structure shows against its single point, and is then listed as a doubt.", "states": "All of these are r²SCAN+rVV10's, unless a key names another method. An atom's number is its place in the cell, and a bonded neighbour is any atom within about 1.3 times the sum of the covalent radii, which at a saddle can be a mere contact. Energies count from the surface before the step, with any arriving gas far away. An imaginary wavenumber is from DFT's curvature along a direction that the optimiser's model gave, so its size is a lower limit. A slab's gap and edges are those of the whole thin slab at its k-points, surface states and underside included, so they aren't the material's own. Where a molecule has no bound empty level, its LUMO is a state of its box. The dipole is the whole cell's, and is positive where its positive end is on top. Lists of vibrations hold the other atoms still, and so can give a smaller imaginary one. Positions are those of the molecule and the atoms that hold it, with the vacuum along +z."}, "known_errors": ["This method's transition states missed our check against measurements: r²SCAN+rVV10 put 18 of 19, mostly of small molecules on silicon and metals, lower against the gas than experiments do, and was off by 0.38 eV on average (76% of their mean size, or 3.7 decades in a rate at 250 °C), and rev-vdW-DF2 by 0.30 eV (59%). A second check judged r²SCAN+rVV10's mean errors by pass marks that we fixed beforehand. Its measurements are mostly of small molecules, and its desorptions mostly of weakly bound ones, near 200 K. The 55 free-energy barriers to desorption from metals were 22% off, mostly too high, which passes, but is no better than guessing one value for all (rev-vdW-DF2 was 30% off, mostly too low, and misses). Without Au and Ag r²SCAN+rVV10's error is 32%, which would miss. The 31 on bare oxides and graphite were 18% off, which passes (rev-vdW-DF2 was 29% off, and misses). The 20 prefactors of desorption were 1.5 decades off, mostly too high, which only just passes, but is no better than guessing one value for all. The 16 free-energy barriers to a first reaction on metals were 26% off, mostly too low, which misses (rev-vdW-DF2 was 26% off, mostly too low, and misses). The 14 free-energy barriers to a layer's decomposition on metals were 51% off, mostly too high, which misses, and is no better than guessing one value for all (rev-vdW-DF2 was 50% off, and misses). The worst was four times too high, in a perfect layer that left its fragments no free site, and 3 more layers gave no value. The 10 chances that a precursor reacts at a collision were 4.2 decades off, too high in 8, which misses, and is no better than guessing one value for all (rev-vdW-DF2 was 4.0 decades off, too high in 8, and misses). About half of those references are our estimates from the dose that saturates a face, whereas the calculation is for its best site. The 12 chances that H₂ or CH₄ reacts at a collision with a metal were 1.6 decades off, too high in 12, which passes (rev-vdW-DF2 was 1.0 decades off, too high in 10, and passes). The 43 full layers' densities were 27% off, which misses. On metals the outcome was right for 42 of 43 molecules that react on heating, and 18 of 27 that leave whole, which misses. Another 5 of its slowest cases hadn't ended. No rate was checked for a precursor of Mo, Ru or Hf, on a native oxide, or for any precursor on a layer.", "In r²SCAN+rVV10, 39 bound states moved by 0.02 eV on average (1% of the binding), and by 0.2 eV at most. The tops of 34 fastest reactions moved by 0.11 eV (11% of the barrier): four were lower by 0.1 to 0.5 eV, and three were higher, the worst by 0.8 and 1.2 eV. Once a slower reaction's top fell by 0.5 eV, which made it the fastest. Both searches share their potentials and their rules for sites, so they can miss the same path.", "Outside the rates, energies are electronic ones, extrapolated to no smearing, with no zero-point, thermal or entropy terms and no spin–orbit coupling. They hold for this slab and coverage, and the slab's size wasn't varied for this case.", "The face is one ideal slab, without steps, defects or impurities other than any that its description names, and it carries one such molecule in each cell.", "These are calculated steps on ideal slabs, and no forecast of whether or where a film grows, even where the methods agree. A rule that we built on such steps called 22 of 50 published cases of selective deposition rightly (44%), where always saying “no selectivity” gets 25."], "doubts": ["This is one patch of 1.5 nm² of one glass, whose sites differ from each other and from other patches'. All of its W is W(VI), where a real native oxide has lower oxides and the metal beneath it, which can take or give electrons.", "Some of these results are doubtful; see the notes after them."], "binding": {"value": {"quantity": "adsorption energy, which is negative where it binds. With its sign turned it's the barrier to desorption, if none lies in the way of adsorption", "eV": {"r²SCAN+rVV10": -1.16, "HSE06-D3(BJ)": -1.25, "optB88-vdW": -1.34, "rev-vdW-DF2": -0.97, "r²SCAN+rVV10 on a finer k-mesh": -1.16}, "agreement": "The slab's 4 methods with dispersion agree on the sign, and span 0.37 eV, or 32% of r²SCAN+rVV10's value."}, "relaxed_poses_above_the_lowest_in_r²SCAN+rVV10_eV": "0.00, 0.09, 0.17, 0.29, 0.39, 0.39. These are the relaxations' own energies, before any search for a lower magnetic state.", "shortest_distances_Å": {"its Ru to the face's H": 2.38}, "states": {"the surface alone": {"bonded_neighbours_Å": {"H98": "O97 0.96"}, "bader_charges_e": {"H98": 0.62}, "gap_eV": {"r²SCAN+rVV10": 2.83, "HSE06-D3(BJ)": 3.83}, "band_edges_from_the_vacuum_eV": {"r²SCAN+rVV10": {"highest_filled": -8.19, "lowest_empty": -5.36}, "HSE06-D3(BJ)": {"highest_filled": -8.97, "lowest_empty": -5.14}}, "dipole_e_Å": 0.36}, "the free molecule": {"bonded_neighbours_Å": {"Ru106": "10 C at 2.18 to 2.19", "C113": "H122 1.08, C112 1.43, C107 1.43, Ru106 2.18"}, "bader_charges_e": {"Ru106": 0.66, "C113": -0.11}, "homo_lumo_gap_eV": {"r²SCAN+rVV10": 4.27, "HSE06-D3(BJ)": 5.01}}, "the bound molecule": {"bonded_neighbours_Å": {"H98": "O97 1.00", "Ru106": "10 C at 2.17 to 2.20", "C113": "H122 1.08, C112 1.42, C107 1.43, Ru106 2.20"}, "bader_charges_e": {"H98": 0.6, "Ru106": 0.62, "C113": -0.12, "sum over the atoms from the gas": 0.17}, "gap_eV": {"r²SCAN+rVV10": 0.13, "HSE06-D3(BJ)": 1.0}, "dipole_e_Å": 0.78}}, "vibrations": {"method": "r²SCAN+rVV10, harmonic, with imaginary wavenumbers written as negative", "moving_atoms": "C14H18Ru", "zero_point_energy_less_the_reactants_eV": 0.04, "wavenumbers_per_cm": [3247, 3231, 3230, 3214, 3213, 3209, 3208, 3201, 3105, 3102, 3100, 3086, 3080, 3074, 3028, 3022, 3022, 3012, 1504, 1501, 1487, 1484, 1483, 1482, 1473, 1464, 1420, 1415, 1407, 1397, 1394, 1390, 1383, 1373, 1335, 1327, 1286, 1281, 1244, 1240, 1231, 1227, 1081, 1075, 1070, 1064, 1059, 1054, 1053, 1050, 1033, 1023, 984, 978, 922, 912, 908, 897, 880, 865, 862, 852, 838, 831, 825, 813, 783, 777, 687, 675, 609, 607, 603, 598, 489, 478, 453, 410, 389, 367, 339, 331, 280, 266, 243, 202, 199, 173, 138, 119, 93, 92, 78, 71, 55, 44, 37, 31, -19]}, "positions_Å": "O97 0.63 13.08 16.20; H98 0.53 12.37 16.89; Ru106 0.15 11.08 18.86; C107 -1.06 10.38 17.18; C108 -1.07 9.39 18.21; C109 -0.66 7.96 18.07; C110 -1.85 7.05 17.74; C111 -1.66 9.99 19.37; C112 -2.01 11.34 19.05; C113 -1.64 11.58 17.70; H114 -0.70 10.23 16.17; H115 0.09 7.88 17.29; H116 -0.19 7.62 19.00; H117 -2.58 7.05 18.54; H118 -1.52 6.02 17.58; H119 -2.37 7.40 16.84; H120 -1.81 9.50 20.32; H121 -2.48 12.04 19.72; H122 -1.81 12.50 17.15; C123 1.55 10.86 20.52; C124 2.17 10.35 19.33; C125 2.70 8.97 19.12; C126 4.22 8.94 19.04; C127 2.25 11.44 18.41; C128 1.71 12.61 19.03; C129 1.27 12.25 20.34; H130 1.34 10.28 21.40; H131 2.35 8.33 19.93; H132 2.28 8.56 18.19; H133 4.68 9.32 19.96; H134 4.58 9.56 18.22; H135 4.58 7.93 18.87; H136 2.68 11.39 17.42; H137 1.67 13.61 18.61; H138 0.82 12.91 21.06"}, "notes_on_the_binding": ["HSE06-D3(BJ)'s values are less sure, since the program warned of the surface alone and the bound molecule (dispersion reference change)."], "reactions": [{"sort": "exchange of its EtCp with the face's O–H", "equation": "O–H* + Ru(EtCp)₂ → O–Ru(EtCp)* + EtCpH", "reacting_bonds": {"where_the_path's_search_began": "at an OH bonded to one W, with that group's own hydrogen", "bonds_to_form": ["H102–C107", "Ru106–O56"], "bonds_to_break": ["O56–H102"], "bonds_free_to_break_or_stay": ["Ru106–C107", "Ru106–C108", "Ru106–C111", "Ru106–C112", "Ru106–C113"]}, "outcome": "Two saddles were found on the path. Another proposed path has a saddle 0.25 eV lower in r²SCAN+rVV10, but was passed over, as its product was poorer or its other stages higher or not found. The product has a lower form, which DFT relaxed from another start, and the way to it wasn't calculated.", "doubts": ["Some of these results are doubtful; see the notes after them."], "values": [{"quantity": "barrier, from the bound molecule to the highest saddle", "eV": {"r²SCAN+rVV10": 1.04, "HSE06-D3(BJ)": 1.12, "optB88-vdW": 0.96, "rev-vdW-DF2": 0.97, "r²SCAN+rVV10 on a finer k-mesh": 1.04}, "agreement": "The slab's 4 methods with dispersion span 0.16 eV, or 15% of r²SCAN+rVV10's value."}, {"quantity": "energy of the highest saddle, from the reactants apart", "eV": {"r²SCAN+rVV10": -0.12, "HSE06-D3(BJ)": -0.13, "optB88-vdW": -0.39, "rev-vdW-DF2": 0.0, "r²SCAN+rVV10 on a finer k-mesh": -0.12}, "agreement": "The slab's 4 methods with dispersion span 0.39 eV, or 325% of r²SCAN+rVV10's value."}, {"quantity": "reaction energy with all the products on the surface, from the reactants apart", "eV": {"r²SCAN+rVV10": -0.48, "HSE06-D3(BJ)": -0.38, "optB88-vdW": -0.72, "rev-vdW-DF2": -0.3, "r²SCAN+rVV10 on a finer k-mesh": -0.48}, "agreement": "The slab's 4 methods with dispersion agree on the sign, and span 0.42 eV, or 88% of r²SCAN+rVV10's value."}, {"quantity": "reaction energy with the by-product in the gas, from the reactants apart", "eV": {"r²SCAN+rVV10": 0.88, "HSE06-D3(BJ)": 0.85, "optB88-vdW": 0.65, "rev-vdW-DF2": 0.91, "r²SCAN+rVV10 on a finer k-mesh": 0.88}, "agreement": "The slab's 4 methods with dispersion agree on the sign, and span 0.26 eV, or 30% of r²SCAN+rVV10's value."}, {"quantity": "the same, with the product in its settled form", "eV": {"r²SCAN+rVV10": 0.69, "HSE06-D3(BJ)": 0.8, "optB88-vdW": 0.5, "rev-vdW-DF2": 0.77, "r²SCAN+rVV10 on a finer k-mesh": 0.69}, "agreement": "The slab's 4 methods with dispersion agree on the sign, and span 0.30 eV, or 43% of r²SCAN+rVV10's value."}, {"quantity": "desorption energy of the by-product, which includes the surface's relaxation afterwards, with no barrier searched for", "eV": {"r²SCAN+rVV10": 1.36, "HSE06-D3(BJ)": 1.23, "optB88-vdW": 1.37, "rev-vdW-DF2": 1.21, "r²SCAN+rVV10 on a finer k-mesh": 1.36}, "agreement": "The slab's 4 methods with dispersion agree on the sign, and span 0.16 eV, or 12% of r²SCAN+rVV10's value."}], "notes": ["Where two minima follow each other on the path, the saddle between them wasn't located. They can differ in conformation or in bonding.", "HSE06-D3(BJ)'s values are less sure, since the program warned of the surface before the step, the path's start, saddle 1, saddle 2, the path's end, the surface after the step and the settled product (dispersion reference change)."], "states": [{"state": "the path's start", "is": "a minimum", "energy_eV": -0.94, "lengths_Å": {"H102–C107": 2.43, "Ru106–O56": 3.44, "O56–H102": 1.0, "Ru106–C107": 2.2, "Ru106–C108": 2.19, "Ru106–C111": 2.17, "Ru106–C112": 2.18, "Ru106–C113": 2.19}, "bonded_neighbours_Å": {"O56": "H102 1.00, W73 1.84", "H102": "O56 1.00", "Ru106": "10 C at 2.17 to 2.20", "C107": "H114 1.08, C113 1.43, C108 1.43, Ru106 2.20", "C108": "C107 1.43, C111 1.43, C109 1.50, Ru106 2.19", "C111": "H120 1.08, C112 1.43, C108 1.43, Ru106 2.17", "C112": "H121 1.08, C113 1.43, C111 1.43, Ru106 2.18", "C113": "H122 1.08, C112 1.43, C107 1.43, Ru106 2.19"}, "bader_charges_e": {"O56": -1.12, "H102": 0.61, "Ru106": 0.62, "C107": -0.14, "C108": -0.09, "C111": -0.12, "C112": -0.11, "C113": -0.11, "sum over the atoms from the gas": 0.13}, "gap_eV": {"r²SCAN+rVV10": 0.37, "HSE06-D3(BJ)": 1.28}, "dipole_e_Å": 0.94}, {"state": "saddle 1", "is": "a saddle", "energy_eV": -0.63, "lengths_Å": {"H102–C107": 2.07, "Ru106–O56": 3.16, "O56–H102": 1.47, "Ru106–C107": 2.2, "Ru106–C108": 2.21, "Ru106–C111": 2.19, "Ru106–C112": 2.2, "Ru106–C113": 2.19}, "angles_deg": {"O56–H102–C107": 113, "Ru106–C107–H102": 47, "H102–O56–Ru106": 3, "C107–Ru106–O56": 64, "C108–Ru106–O56": 95, "C111–Ru106–O56": 127, "C112–Ru106–O56": 115, "C113–Ru106–O56": 77}, "imaginary_wavenumber_per_cm": 97, "bonded_neighbours_Å": {"O56": "W73 1.75", "H102": "Ru106 1.70", "Ru106": "H102 1.70, 10 C at 2.19 to 2.23", "C107": "H114 1.08, C108 1.43, C113 1.44, Ru106 2.20", "C108": "C107 1.43, C111 1.43, C109 1.50, Ru106 2.21", "C111": "H120 1.08, C112 1.43, C108 1.43, Ru106 2.19", "C112": "H121 1.08, C113 1.42, C111 1.43, Ru106 2.20", "C113": "H122 1.08, C112 1.42, C107 1.44, Ru106 2.19"}, "bader_charges_e": {"O56": -0.96, "H102": 0.25, "Ru106": 0.66, "C107": -0.11, "C108": -0.09, "C111": -0.13, "C112": -0.11, "C113": -0.1}, "gap_eV": {"r²SCAN+rVV10": 1.74, "HSE06-D3(BJ)": 2.75}, "dipole_e_Å": 1.82}, {"state": "intermediate 1", "is": "a minimum", "energy_eV": -0.79, "lengths_Å": {"H102–C107": 2.08, "Ru106–O56": 3.48, "O56–H102": 1.88, "Ru106–C107": 2.21, "Ru106–C108": 2.23, "Ru106–C111": 2.18, "Ru106–C112": 2.18, "Ru106–C113": 2.19}, "other_bonds_since_the_reactants": "H102–Ru106 formed"}, {"state": "intermediate 2", "is": "a minimum", "energy_eV": -0.78, "lengths_Å": {"H102–C107": 1.99, "Ru106–O56": 3.39, "O56–H102": 1.82, "Ru106–C107": 2.2, "Ru106–C108": 2.22, "Ru106–C111": 2.19, "Ru106–C112": 2.19, "Ru106–C113": 2.19}, "other_bonds_since_the_reactants": "H102–Ru106 formed"}, {"state": "saddle 2", "is": "a saddle", "energy_eV": -0.12, "lengths_Å": {"H102–C107": 1.1, "Ru106–O56": 2.95, "O56–H102": 2.06, "Ru106–C107": 2.48, "Ru106–C108": 2.24, "Ru106–C111": 2.19, "Ru106–C112": 2.18, "Ru106–C113": 2.21}, "angles_deg": {"O56–H102–C107": 145, "Ru106–C107–H102": 84, "H102–O56–Ru106": 60, "C107–Ru106–O56": 67, "C108–Ru106–O56": 92, "C111–Ru106–O56": 127, "C112–Ru106–O56": 120, "C113–Ru106–O56": 83}, "imaginary_wavenumber_per_cm": 51, "bonded_neighbours_Å": {"O56": "W73 1.73", "H102": "C107 1.10", "Ru106": "10 C at 2.12 to 2.48", "C107": "H102 1.10, H114 1.10, C113 1.50, C108 1.51, Ru106 2.48", "C108": "C111 1.40, C109 1.49, C107 1.51, Ru106 2.24", "C111": "H120 1.08, C108 1.40, C112 1.44, Ru106 2.19", "C112": "H121 1.08, C113 1.40, C111 1.44, Ru106 2.18", "C113": "H122 1.08, C112 1.40, C107 1.50, Ru106 2.21"}, "bader_charges_e": {"O56": -0.95, "H102": 0.13, "Ru106": 0.78, "C107": -0.04, "C108": -0.1, "C111": -0.09, "C112": -0.09, "C113": -0.12}, "gap_eV": {"r²SCAN+rVV10": 1.83, "HSE06-D3(BJ)": 2.79}, "dipole_e_Å": 2.08}, {"state": "the path's end", "is": "a minimum", "energy_eV": -0.48, "lengths_Å": {"H102–C107": 1.09, "Ru106–O56": 2.19, "O56–H102": 2.27, "Ru106–C107": 2.74, "Ru106–C108": 2.32, "Ru106–C111": 2.18, "Ru106–C112": 2.16, "Ru106–C113": 2.27}, "bonded_neighbours_Å": {"O56": "W73 1.76, Ru106 2.19", "H102": "C107 1.09", "Ru106": "9 C at 2.16 to 2.32, O56 2.19", "C107": "H102 1.09, H114 1.10, C113 1.51, C108 1.52", "C108": "C111 1.41, C109 1.50, C107 1.52, Ru106 2.32", "C111": "H120 1.08, C108 1.41, C112 1.44, Ru106 2.18", "C112": "H121 1.08, C113 1.40, C111 1.44, Ru106 2.16", "C113": "H122 1.08, C112 1.40, C107 1.51, Ru106 2.27"}, "bader_charges_e": {"O56": -0.98, "H102": 0.05, "Ru106": 0.88, "C107": 0.07, "C108": -0.09, "C111": -0.1, "C112": -0.1, "C113": -0.11}, "gap_eV": {"r²SCAN+rVV10": 1.12, "HSE06-D3(BJ)": 1.88}, "dipole_e_Å": 1.7}, {"state": "the surface after the step", "is": "a minimum", "lengths_Å": {"Ru106–O56": 2.03}, "bonded_neighbours_Å": {"O56": "W73 1.77, Ru106 2.03", "Ru106": "O56 2.03, O100 2.14, C127 2.08, C129 2.09, C128 2.11, C123 2.12, C124 2.13"}, "bader_charges_e": {"O56": -1.0, "Ru106": 0.9}, "gap_eV": {"r²SCAN+rVV10": 0.7, "HSE06-D3(BJ)": 1.51}, "band_edges_from_the_vacuum_eV": {"r²SCAN+rVV10": {"highest_filled": -5.13, "lowest_empty": -4.43}, "HSE06-D3(BJ)": {"highest_filled": -5.82, "lowest_empty": -4.31}}, "dipole_e_Å": 1.13, "other_bonds_since_the_reactants": "O100–Ru106 formed"}, {"state": "the leaving gas", "is": "a molecule of C₇H₁₀", "lengths_Å": {"H102–C107": 1.1}, "bonded_neighbours_Å": {"H102": "C107 1.10", "C107": "H114 1.10, H102 1.10, C113 1.50, C108 1.50", "C108": "C111 1.35, C109 1.49, C107 1.50", "C111": "H120 1.08, C108 1.35, C112 1.46", "C112": "H121 1.08, C113 1.35, C111 1.46", "C113": "H122 1.08, C112 1.35, C107 1.50"}, "bader_charges_e": {"H102": 0.02, "C107": 0.01, "C108": -0.04, "C111": -0.05, "C112": -0.04, "C113": -0.05}, "homo_lumo_gap_eV": {"r²SCAN+rVV10": 3.97, "HSE06-D3(BJ)": 4.78}}, {"state": "the settled product", "bonded_neighbours_Å": {"O56": "W73 1.81, Ru106 2.05", "Ru106": "O56 2.05, O8 2.16, O100 2.25, C128 2.14, C127 2.14, C129 2.15, C123 2.15, C124 2.15"}, "bader_charges_e": {"O56": -0.94, "Ru106": 0.94}, "gap_eV": {"r²SCAN+rVV10": 1.02, "HSE06-D3(BJ)": 1.86}, "dipole_e_Å": 1.08}], "vibrations_at_its_top": {"method": "r²SCAN+rVV10, harmonic, with imaginary wavenumbers written as negative", "moving_atoms": "C14H19ORu", "zero_point_energy_less_the_reactants_eV": 0.02, "wavenumbers_per_cm": [3289, 3271, 3233, 3220, 3207, 3202, 3199, 3127, 3120, 3103, 3103, 3045, 3032, 3030, 3026, 2993, 2990, 2972, 2947, 1507, 1505, 1497, 1492, 1484, 1483, 1462, 1462, 1444, 1426, 1416, 1403, 1399, 1388, 1385, 1377, 1336, 1331, 1310, 1282, 1273, 1252, 1238, 1212, 1198, 1097, 1089, 1087, 1077, 1075, 1069, 1056, 1053, 1040, 1030, 992, 973, 956, 930, 926, 913, 905, 895, 891, 881, 859, 845, 842, 831, 825, 787, 780, 760, 650, 602, 598, 588, 573, 468, 455, 450, 408, 375, 355, 338, 334, 284, 271, 261, 251, 229, 221, 210, 174, 133, 117, 104, 96, 85, 81, 46, 34, 32, 23, 19, -78]}, "positions_Å": {"saddle 2": "O56 9.99 3.79 16.62; W73 10.11 3.72 14.89; H102 10.31 2.75 18.37; Ru106 10.12 5.22 19.20; C107 10.19 2.76 19.47; C108 11.27 3.55 20.16; C109 12.74 3.31 19.98; C110 13.22 3.48 18.54; C111 10.68 4.37 21.13; C112 9.25 4.32 20.98; C113 8.95 3.48 19.90; H114 10.21 1.69 19.73; H115 13.29 3.98 20.65; H116 12.95 2.29 20.30; H117 12.68 2.82 17.87; H118 14.28 3.25 18.46; H119 13.06 4.51 18.20; H120 11.21 4.96 21.87; H121 8.53 4.87 21.58; H122 7.96 3.27 19.53; C123 9.13 6.71 17.92; C124 9.09 7.13 19.28; C125 7.87 7.45 20.08; C126 6.63 6.67 19.68; C127 10.45 7.25 19.73; C128 11.33 6.97 18.63; C129 10.51 6.63 17.54; H130 8.29 6.51 17.29; H131 8.10 7.32 21.14; H132 7.69 8.53 19.94; H133 6.80 5.59 19.76; H134 6.34 6.88 18.65; H135 5.79 6.94 20.33; H136 10.75 7.55 20.72; H137 12.41 7.02 18.64; H138 10.85 6.29 16.58", "the surface after the step": "O56 9.80 3.84 16.56; W73 10.11 3.68 14.83; O100 7.18 4.45 16.67; Ru106 8.84 5.04 17.88; C123 8.32 6.83 18.90; C124 8.06 5.71 19.74; C125 6.76 5.30 20.36; C126 5.52 5.79 19.62; C127 9.31 5.01 19.91; C128 10.34 5.72 19.20; C129 9.72 6.82 18.55; H130 7.58 7.52 18.52; H131 6.75 4.21 20.45; H132 6.75 5.68 21.39; H133 5.49 5.38 18.61; H134 5.50 6.88 19.54; H135 4.62 5.48 20.14; H136 9.44 4.09 20.46; H137 11.38 5.43 19.13; H138 10.19 7.54 17.89"}, "notes_on_the_results": {"doubts": ["Its rate has the by-product leave before the product takes its settled form. If the two go together, the reaction may last more readily than its rate says, by up to 1.8 decades in r²SCAN+rVV10 at 250 °C."]}}, {"sort": "scission of one of its C–H bonds", "equation": "Ru(EtCp)₂ → C₁₄H₁₇Ru* + H*, by C–H scission", "outcome": "DFT's search first gave no path. All the structures that it had calculated, on any proposed path, were then linked to their near neighbours. The top that is given is the highest structure on the lowest such chain from the whole molecule to a product of this sort, perhaps at another site. That product is the one given on the surface. Any doubts or notes on a saddle or a path are the first search's.", "doubts": ["Its top is the highest structure on the lowest way through all that DFT's search calculated, and may be no true saddle."], "values": [{"quantity": "barrier, from the bound molecule to the approximate top", "eV": {"r²SCAN+rVV10": 1.7, "HSE06-D3(BJ)": 1.86, "optB88-vdW": 1.7, "rev-vdW-DF2": 1.57, "r²SCAN+rVV10 on a finer k-mesh": 1.7}, "agreement": "The slab's 4 methods with dispersion span 0.29 eV, or 17% of r²SCAN+rVV10's value."}, {"quantity": "energy of the approximate top, from the reactants apart", "eV": {"r²SCAN+rVV10": 0.53, "HSE06-D3(BJ)": 0.61, "optB88-vdW": 0.36, "rev-vdW-DF2": 0.6, "r²SCAN+rVV10 on a finer k-mesh": 0.54}, "agreement": "The slab's 4 methods with dispersion agree on the sign, and span 0.25 eV, or 47% of r²SCAN+rVV10's value."}, {"quantity": "reaction energy with all the products on the surface, from the reactants apart", "eV": {"r²SCAN+rVV10": -0.1, "HSE06-D3(BJ)": -0.15, "optB88-vdW": -0.19, "rev-vdW-DF2": 0.07, "r²SCAN+rVV10 on a finer k-mesh": -0.09}, "agreement": "The slab's 4 methods with dispersion disagree on the sign, and span 0.26 eV, about a value near zero."}], "notes": ["HSE06-D3(BJ)'s values are less sure, since the program warned of the surface before the step, the surface after the step, the approximate top and the products together on the surface (dispersion reference change, gap may close).", "r²SCAN+rVV10 on a finer k-mesh's values are less sure, since the program warned of the surface after the step (changed order)."], "states": [{"state": "the approximate top", "lengths_Å": {"H121–O74": 1.49, "C112–W29": 2.16, "C112–H121": 2.12, "O74–W29": 1.77}, "bonded_neighbours_Å": {"W29": "O74 1.77, O63 1.82, O18 1.83, O26 1.97, C112 2.16", "O74": "W29 1.77", "C112": "C113 1.43, C111 1.45, W29 2.16, Ru106 2.17", "H121": "Ru106 1.69"}, "bader_charges_e": {"W29": 2.92, "O74": -0.94, "C112": -0.38, "H121": 0.22}, "gap_eV": {"r²SCAN+rVV10": 1.66, "HSE06-D3(BJ)": 2.62}, "dipole_e_Å": 1.65}, {"state": "the products together on the surface", "bonded_neighbours_Å": {"W29": "O63 1.80, O18 1.83, O74 1.88, O26 1.89, C112 2.11", "O74": "H121 0.97, W29 1.88", "C112": "C111 1.44, C113 1.44, W29 2.11, Ru106 2.17", "H121": "O74 0.97"}, "bader_charges_e": {"W29": 2.92, "O74": -1.1, "C112": -0.47, "H121": 0.59}, "gap_eV": {"r²SCAN+rVV10": 0.78, "HSE06-D3(BJ)": 1.65}, "dipole_e_Å": 1.21}]}, {"sort": "scission of its Ru–EtCp bond", "equation": "Ru(EtCp)₂ → Ru(EtCp)* + EtCp*", "reacting_bonds": {"where_the_path's_search_began": "with the molecule's Ru brought to an O atom bonded to one W, and its C to a W atom bonded to four O, across the bond between those", "bonds_to_form": ["Ru106–O74", "C107–W29"], "bonds_to_break": ["Ru106–C107", "Ru106–C108", "Ru106–C111", "Ru106–C112", "Ru106–C113"], "bonds_free_to_break_or_stay": ["O74–W29"]}, "outcome": "One saddle was found on the path.", "doubts": ["Some of these results are doubtful; see the notes after them."], "values": [{"quantity": "barrier, from the bound molecule to the highest saddle", "eV": {"r²SCAN+rVV10": 2.71, "HSE06-D3(BJ)": 2.88, "optB88-vdW": 2.56, "rev-vdW-DF2": 2.65, "r²SCAN+rVV10 on a finer k-mesh": 2.72}, "agreement": "The slab's 4 methods with dispersion span 0.32 eV, or 12% of r²SCAN+rVV10's value."}, {"quantity": "energy of the highest saddle, from the reactants apart", "eV": {"r²SCAN+rVV10": 1.55, "HSE06-D3(BJ)": 1.63, "optB88-vdW": 1.22, "rev-vdW-DF2": 1.68, "r²SCAN+rVV10 on a finer k-mesh": 1.55}, "agreement": "The slab's 4 methods with dispersion agree on the sign, and span 0.46 eV, or 30% of r²SCAN+rVV10's value."}, {"quantity": "reaction energy with all the products on the surface, from the reactants apart", "eV": {"r²SCAN+rVV10": 0.73, "HSE06-D3(BJ)": 0.98, "optB88-vdW": 0.39, "rev-vdW-DF2": 0.84, "r²SCAN+rVV10 on a finer k-mesh": 0.74}, "agreement": "The slab's 4 methods with dispersion agree on the sign, and span 0.59 eV, or 81% of r²SCAN+rVV10's value."}], "notes": ["Where two minima follow each other on the path, the saddle between them wasn't located. They can differ in conformation or in bonding.", "HSE06-D3(BJ)'s values are less sure, since the program warned of the surface before the step, the path's start, the saddle and the path's end (dispersion reference change)."], "states": [{"state": "the saddle", "is": "a saddle", "energy_eV": 1.55, "lengths_Å": {"Ru106–O74": 1.96, "C107–W29": 2.44, "Ru106–C107": 4.43, "Ru106–C108": 3.93, "Ru106–C111": 3.26, "Ru106–C112": 3.39, "Ru106–C113": 4.11, "O74–W29": 1.78}, "angles_deg": {"C107–Ru106–O74": 31, "C108–Ru106–O74": 46, "C111–Ru106–O74": 61, "C112–Ru106–O74": 56, "C113–Ru106–O74": 37, "W29–O74–Ru106": 159, "Ru106–C107–W29": 56, "O74–W29–C107": 86}, "imaginary_wavenumber_per_cm": 83, "bonded_neighbours_Å": {"W29": "O74 1.78, O63 1.79, O18 1.87, O26 1.96, C113 2.30, C107 2.44", "O74": "W29 1.78, Ru106 1.96", "Ru106": "O74 1.96, C123 2.06, C124 2.09, C129 2.09, C127 2.12, C128 2.14", "C107": "H114 1.08, C108 1.40, C113 1.46, W29 2.44", "C108": "C107 1.40, C111 1.43, C109 1.49", "C111": "H120 1.08, C112 1.38, C108 1.43", "C112": "H121 1.08, C111 1.38, C113 1.44", "C113": "H122 1.08, C112 1.44, C107 1.46, W29 2.30"}, "bader_charges_e": {"W29": 2.86, "O74": -1.02, "Ru106": 0.86, "C107": -0.21, "C108": -0.01, "C111": -0.05, "C112": -0.05, "C113": -0.26, "sum over the atoms from the gas": 0.6}, "gap_eV": {"r²SCAN+rVV10": 0.94, "HSE06-D3(BJ)": 1.76}, "dipole_e_Å": 1.57}, {"state": "the path's end", "is": "a minimum", "energy_eV": 0.73, "lengths_Å": {"Ru106–O74": 1.99, "C107–W29": 2.5, "Ru106–C107": 5.07, "Ru106–C108": 4.9, "Ru106–C111": 4.52, "Ru106–C112": 4.46, "Ru106–C113": 4.79, "O74–W29": 1.78}, "bonded_neighbours_Å": {"W29": "O74 1.78, O63 1.82, O18 1.86, O26 1.99, C113 2.22, C107 2.50", "O74": "W29 1.78, Ru106 1.99", "Ru106": "O74 1.99, O52 2.03, C129 2.10, C124 2.10, C127 2.11, C128 2.13, C123 2.13", "C107": "H114 1.08, C108 1.39, C113 1.47, W29 2.50", "C108": "C107 1.39, C111 1.43, C109 1.49", "C111": "H120 1.08, C112 1.37, C108 1.43", "C112": "H121 1.08, C111 1.37, C113 1.45", "C113": "H122 1.09, C112 1.45, C107 1.47, W29 2.22"}, "bader_charges_e": {"W29": 2.85, "O74": -1.01, "Ru106": 0.99, "C107": -0.19, "C108": -0.02, "C111": -0.04, "C112": -0.02, "C113": -0.29, "sum over the atoms from the gas": 0.7}, "gap_eV": {"r²SCAN+rVV10": 0.89, "HSE06-D3(BJ)": 1.59}, "dipole_e_Å": 1.51, "other_bonds_since_the_reactants": "W29–C113 and O52–Ru106 formed"}], "notes_on_the_results": {"doubts": ["Ru106–C107 parted between the path's start and intermediate 1, where no saddle was located, so the saddles given are those of other parts of the step.", "Intermediate 1 lies 0.92 eV above the path's start. No path up to it was converged, so a higher saddle may lie there."]}}], "rates": {"about": "Rates are by transition-state theory, from each named method's energies on r²SCAN+rVV10's structures, with a value for each temperature. The spread is the range of the methods' logarithms. rev-vdW-DF2 and optB88-vdW are close kin, so their agreement shows little. Gases are ideal, with their translation, rigid rotation, symmetry number and spin. Calculated vibrations are r²SCAN+rVV10's harmonic ones, of the whole molecule and of the surface's light atoms that it engages. A small imaginary one counts as real, and any under 50 cm⁻¹ is raised to that. Estimated vibrations come from a rule of ours, which turns a gas's rigid motions into soft vibrations and is fitted to calculated ones, so their prefactors are only typical ones. On 919 calculated states, most of them outside that fit, it misses the free energy's thermal part by 12% on average (about 13-fold in a rate at 280 °C), and by far more with bulky ligands, so it's shifted to match a like calculated state where there is one. Every site is taken to cover 0.2 nm², to match the calculated one, to ignore its neighbours and to trap each molecule that strikes it while it's empty. Desorption follows from that by detailed balance. “At once” marks a constant over kT/h, about 10¹³ s⁻¹, where this theory fails and no spread is given. A reaction's rate is how fast an unreacted site is converted for good, if that were its only reaction. A product can fall back until its by-product leaves, or until a further step uses it up, which is assumed to take a second. Only the time that a site spends unreacted is counted, so a rate can exceed that step's. The rate includes the wait for a molecule, so it can't exceed the collisions, and methods that all reach that limit may still differ on the barrier. Tunnelling, other conformers and a weakly bound molecule's free gliding are left out, so the spread isn't the whole error. These are single steps on an ideal face, and not rates of growth.", "celsius": [150, 250, 350, 450], "gas_pressure_Pa": 10, "log10_collisions_with_a_site_per_second": [4.2, 4.1, 4.1, 4.1], "the_whole_molecule": {"vibrations": "calculated", "entropy_of_adsorption_J_per_mol_K_at_250_C_and_1_bar": -190, "desorption": {"log10_prefactor_per_second_at_250_C": 17.8, "arrhenius_activation_energy_eV_at_250_C": {"r²SCAN+rVV10": 1.04, "rev-vdW-DF2": 0.85, "optB88-vdW": 1.22, "HSE06-D3(BJ)": 1.13}, "log10_rate_constant_per_second": {"r²SCAN+rVV10": [5.5, 7.8, 9.4, 10.6], "rev-vdW-DF2": [7.7, 9.7, 11.0, 11.9], "optB88-vdW": [3.3, 6.1, 8.0, 9.3], "HSE06-D3(BJ)": [4.4, 7.0, 8.7, 9.9], "spread": [4.4, 3.6, 3.0, 2.6]}}, "log10_share_of_sites_taken_if_it_did_not_react": {"r²SCAN+rVV10": [-1.3, -3.7, -5.3, -6.5], "rev-vdW-DF2": [-3.6, -5.6, -6.9, -7.8], "optB88-vdW": [-0.1, -2.0, -3.9, -5.3], "HSE06-D3(BJ)": [-0.4, -2.8, -4.6, -5.9], "spread": [3.5, 3.6, 3.0, 2.5]}}, "reactions": [{"equation": "O–H* + Ru(EtCp)₂ → O–Ru(EtCp)* + EtCpH", "vibrations": "calculated", "over_its_transition_state_from_the_bound_molecule": {"log10_prefactor_per_second_at_250_C": 12.8, "arrhenius_activation_energy_eV_at_250_C": {"r²SCAN+rVV10": 1.03, "rev-vdW-DF2": 0.96, "optB88-vdW": 0.95, "HSE06-D3(BJ)": 1.11}, "log10_rate_constant_per_second": {"r²SCAN+rVV10": [0.5, 2.8, 4.4, 5.6], "rev-vdW-DF2": [1.3, 3.5, 5.0, 6.0], "optB88-vdW": [1.5, 3.7, 5.1, 6.2], "HSE06-D3(BJ)": [-0.5, 2.1, 3.8, 5.0], "spread": [2.0, 1.6, 1.3, 1.2]}}, "log10_reverse_rate_constant_per_second": {"r²SCAN+rVV10": [10.1, 10.8, 11.3, 11.7], "rev-vdW-DF2": [10.7, 11.3, 11.7, 12.0], "optB88-vdW": [10.3, 11.0, 11.5, 11.8], "HSE06-D3(BJ)": [11.3, 11.8, 12.1, 12.4], "spread": [1.2, 1.0, 0.8, 0.7]}, "desorption_of_its_by_product": {"log10_prefactor_per_second_at_250_C": 19.6, "arrhenius_activation_energy_eV_at_250_C": {"r²SCAN+rVV10": 1.21, "rev-vdW-DF2": 1.06, "optB88-vdW": 1.22, "HSE06-D3(BJ)": 1.08}, "log10_rate_constant_per_second": {"r²SCAN+rVV10": [5.1, 7.9, 9.8, 11.1], "rev-vdW-DF2": [6.9, 9.4, 11.0, 12.2], "optB88-vdW": [5.0, 7.8, 9.7, 11.0], "HSE06-D3(BJ)": [6.7, 9.2, 10.8, 12.0], "spread": [1.9, 1.6, 1.3, 1.2]}}, "log10_chance_that_a_colliding_molecule_reacts_before_it_leaves": {"r²SCAN+rVV10": [-9.9, -7.9, -6.5, -5.7], "rev-vdW-DF2": [-10.2, -8.1, -6.8, -6.1], "optB88-vdW": [-7.1, -5.6, -4.6, -4.0], "HSE06-D3(BJ)": [-9.5, -7.5, -6.3, -5.4], "spread": [3.1, 2.5, 2.2, 2.1]}, "log10_rate_per_site_per_second_if_it_were_the_only_reaction": {"r²SCAN+rVV10": [-5.8, -3.8, -2.5, -1.6], "rev-vdW-DF2": [-6.0, -4.0, -2.7, -2.0], "optB88-vdW": [-3.8, -1.5, -0.5, 0.1], "HSE06-D3(BJ)": [-5.5, -3.4, -2.2, -1.4], "spread": [2.2, 2.5, 2.2, 2.1]}}, {"equation": "Ru(EtCp)₂ → C₁₄H₁₇Ru* + H*, by C–H scission", "note": "An approximate top stands in for its transition state, so its rate is rough. By r²SCAN+rVV10 at 150 °C its product mostly falls back, so its rate rests on the assumed further step, and would be higher if that is quicker.", "vibrations": "calculated", "over_its_transition_state_from_the_bound_molecule": {"log10_prefactor_per_second_at_250_C": 12.5, "log10_rate_constant_per_second": {"r²SCAN+rVV10": [-6.1, -2.5, -0.1, 1.6], "rev-vdW-DF2": [-4.6, -1.3, 0.9, 2.5], "optB88-vdW": [-6.1, -2.6, -0.1, 1.6], "HSE06-D3(BJ)": [-8.1, -4.1, -1.5, 0.5], "spread": [3.5, 2.8, 2.4, 2.0]}}, "log10_rate_per_site_per_second_if_it_were_the_only_reaction": {"r²SCAN+rVV10": [-14.1, -14.1, -14.1, -14.1], "rev-vdW-DF2": [-16.1, -15.7, -15.5, -15.3], "optB88-vdW": [-13.9, -13.3, -13.4, -13.5], "HSE06-D3(BJ)": [-13.7, -13.6, -13.7, -13.7], "spread": [2.4, 2.4, 2.1, 1.8]}}, {"equation": "Ru(EtCp)₂ → Ru(EtCp)* + EtCp*", "note": "By r²SCAN+rVV10 at 150 °C its product mostly falls back, so its rate rests on the assumed further step, and would be higher if that is quicker.", "vibrations": "calculated and estimated", "over_its_transition_state_from_the_bound_molecule": {"log10_prefactor_per_second_at_250_C": 12.8, "log10_rate_constant_per_second": {"r²SCAN+rVV10": [-19.4, -13.3, -9.1, -6.1], "rev-vdW-DF2": [-18.7, -12.7, -8.6, -5.6], "optB88-vdW": [-17.6, -11.8, -7.9, -5.0], "HSE06-D3(BJ)": [-21.4, -14.9, -10.5, -7.2], "spread": [3.8, 3.1, 2.6, 2.2]}}, "log10_rate_per_site_per_second_if_it_were_the_only_reaction": {"r²SCAN+rVV10": [-23.6, -21.8, -20.6, -19.7], "rev-vdW-DF2": [-24.8, -22.8, -21.4, -20.4], "optB88-vdW": [-20.4, -18.5, -17.8, -17.3], "HSE06-D3(BJ)": [-26.6, -24.1, -22.5, -21.4], "spread": [6.2, 5.6, 4.7, 4.1]}}]}, "notes_on_the_results": {"doubts": ["D3's coefficients for W switch near these structures, by a step of about 0.13 eV for each such atom, so HSE06-D3(BJ)'s values are less sure."]}, "run_times": ["placing of the adsorbate's starts, by geometry alone: 8 s on 4 vCPUs (AMD EPYC).", "relaxations with a learned potential, and not DFT, 2 runs (138 atoms): 2 to 46 s each on one shared H100.", "anneals by molecular dynamics, and relaxations with a learned potential, and not DFT, 4 runs (121 to 138 atoms): 31 to 58 s each on one shared H100.", "search for poses with the learned potential PET-MAD-S 1.6.0 and D3 (138 atoms): 1,144 s on 16 vCPUs (Intel Xeon).", "r²SCAN+rVV10 relaxation, with the learned potential PET-MAD choosing the steps, 20 runs (105 to 138 atoms): 43 to 1,177 s each on 16 vCPUs (AMD EPYC, Intel Xeon).", "r²SCAN+rVV10 single point, with a search for lower electronic states, 35 runs (105 to 138 atoms): 80 to 1,956 s each on 16 vCPUs (AMD EPYC, Intel Xeon).", "r²SCAN+rVV10 relaxation of a molecule in the DFT code, with the learned potential PET-MAD choosing the steps, 2 runs (33 atoms): 48 to 336 s each on 16 vCPUs (AMD EPYC).", "r²SCAN+rVV10 single point of a molecule in the DFT code, with a search for lower electronic states, 2 runs (33 atoms): 36 to 70 s each on 16 vCPUs (AMD EPYC).", "search for the step's paths with the learned potential PET-MAD and D3(BJ), 3 runs (138 atoms): 5,748 to 9,408 s each on 16 vCPUs (AMD EPYC, Intel Xeon).", "first guesses at the step's saddles with the learned potential PET-MAD and D3(BJ), 3 runs (138 atoms): 485 to 774 s each on 16 vCPUs (AMD EPYC).", "searches for saddles and their ends with a learned potential, and not DFT, 9 runs (138 atoms): 26 to 768 s each on one shared H100.", "turning groups about their bonds, with no energies, 3 runs: 2 s each on 4 vCPUs (AMD EPYC).", "checks of the proposed structures with the learned potential PET-MAD and D3(BJ), 3 runs (138 atoms): 204 to 426 s each on 8 vCPUs (Intel Xeon).", "r²SCAN+rVV10 search for saddles and their ends in the DFT code, with the learned potential PET-MAD choosing the steps, 3 runs (138 atoms): 7,025 to 12,850 s each on 16 vCPUs (AMD EPYC).", "r²SCAN+rVV10 relaxation of a molecule in the DFT code, with the learned potential PET-MAD choosing the steps (17 atoms): 57 s on 8 vCPUs (AMD EPYC).", "r²SCAN+rVV10 single point of a molecule in the DFT code, with a search for lower electronic states, 2 runs (17 atoms): 49 to 77 s each on 8 vCPUs (AMD EPYC).", "rev-vdW-DF2 single point of a molecule in the DFT code, with a search for lower electronic states (33 atoms): 32 s on 16 vCPUs (AMD EPYC).", "optB88-vdW single point of a molecule in the DFT code, with a search for lower electronic states (33 atoms): 22 s on 16 vCPUs (AMD EPYC).", "HSE06-D3(BJ) single point of a molecule in the DFT code, with a search for lower electronic states (33 atoms): 10 s on one H200.", "rev-vdW-DF2 single point of a molecule in the DFT code, with a search for lower electronic states (17 atoms): 21 s on 8 vCPUs (AMD EPYC).", "optB88-vdW single point of a molecule in the DFT code, with a search for lower electronic states (17 atoms): 23 s on 8 vCPUs (AMD EPYC).", "HSE06-D3(BJ) single point of a molecule in the DFT code, with a search for lower electronic states (17 atoms): 32 s on 8 vCPUs (AMD EPYC).", "rev-vdW-DF2 single point, with a search for lower electronic states, 7 runs (105 to 138 atoms): 56 to 491 s each on 16 vCPUs (AMD EPYC, Intel Xeon).", "optB88-vdW single point, with a search for lower electronic states, 7 runs (105 to 138 atoms): 71 to 354 s each on 16 vCPUs (AMD EPYC, Intel Xeon).", "HSE06-D3(BJ) single point, with a search for lower electronic states, 3 runs (105 to 138 atoms): 19 to 25 s each on one H200.", "rev-vdW-DF2 single points on 5 structures in the DFT code, with a search for lower electronic states (138 atoms): 456 s on 16 vCPUs (AMD EPYC).", "optB88-vdW single points on 5 structures in the DFT code, with a search for lower electronic states (138 atoms): 484 s on 16 vCPUs (AMD EPYC).", "HSE06-D3(BJ) single points on 5 structures in the DFT code, with a search for lower electronic states (138 atoms): 93 s on one H200.", "r²SCAN+rVV10 single points on 5 structures in the DFT code, with a search for lower electronic states (138 atoms): 4,250 s on 16 vCPUs (AMD EPYC).", "search for the lowest product with the learned potential PET-MAD and D3(BJ) (138 atoms): 1,073 s on 16 vCPUs (AMD EPYC).", "r²SCAN+rVV10 search near a path's top in the DFT code, with the learned potential PET-MAD choosing the steps (138 atoms): 767 s on 16 vCPUs (AMD EPYC).", "r²SCAN+rVV10 search near a path's top in the DFT code, with the learned potential PET-MAD choosing the steps (138 atoms): 71 s on one H200.", "rev-vdW-DF2 single points on 3 structures in the DFT code, with a search for lower electronic states (138 atoms): 355 s on 16 vCPUs (AMD EPYC).", "optB88-vdW single points on 3 structures in the DFT code, with a search for lower electronic states (138 atoms): 499 s on 16 vCPUs (AMD EPYC).", "HSE06-D3(BJ) single points on 3 structures in the DFT code, with a search for lower electronic states (138 atoms): 65 s on one H100.", "r²SCAN+rVV10 single points on 3 structures in the DFT code, with a search for lower electronic states (138 atoms): 3,876 s on 16 vCPUs (Intel Xeon).", "r²SCAN+rVV10 force constants by finite differences in the DFT code, 21 runs (33 to 138 atoms): 180 to 2,494 s each on 16 vCPUs (AMD EPYC, Intel Xeon).", "HSE06-D3(BJ) single point, with a search for lower electronic states (138 atoms): 26 s on one H100.", "r²SCAN+rVV10 force constants by finite differences in the DFT code (17 atoms): 755 s on 8 vCPUs (AMD EPYC).", "HSE06-D3(BJ) single point, with a search for lower electronic states, 3 runs (121 to 138 atoms): 374 to 643 s each on 16 vCPUs (AMD EPYC, Intel Xeon).", "ωB97M-V single point, with a search for lower electronic states (138 atoms): 3,888 s on 16 vCPUs (Intel Xeon)."]}